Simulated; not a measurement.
{"formula": "GaMo4S8", "space_group": "F-43m", "property": "the gap in a hybrid made for molecules, with unscreened exchange at long range", "method": {"name": "a long-range corrected hybrid, starting from the crystal as relaxed in r²SCAN", "program": "dft", "settings": {"hybrid": "CAM-B3LYP"}, "run_in": "CAM-B3LYP", "as_run": ["The DFT code calculated the crystal as relaxed in r²SCAN, with no atom moved and in its magnetic order, in CAM-B3LYP, which has 19% exact exchange at short range and 65% at long range, with parameters fitted to molecules."], "in_general": "CAM-B3LYP (Yanai et al., 2004) and LC-ωPBE (Vydrov and Scuseria, 2006) lack a crystal's screening. Spin–orbit coupling and zero-point motion are left out. Allowing for those, in our tests CAM-B3LYP's gaps were 1 to 3 eV too wide in semiconductors and main-group oxides, and LC-ωPBE's 4 to 5, reaching 5 and 7 with partly filled d shells. CAM-B3LYP was within about 1 eV in alkali halides and alkaline-earth fluorides. The DFT code gives the levels and the moments. Our own scripts find the band edges, taking levels between the k-mesh's points from a like hybrid of shorter range."}, "notes": ["The DFT code calculated the crystal as relaxed in r²SCAN, with no atom moved and in its magnetic order, in CAM-B3LYP, which has 19% exact exchange at short range and 65% at long range, with parameters fitted to molecules."], "structure": {"cell": {"a": 9.79}, "sites": [["Ga", "4a", 0, 0, 0], ["Mo", "16e", 0.3984, 0.3984, 0.3984], ["S", "16e", 0.135, 0.135, 0.135], ["S", "16e", 0.6331, 0.6331, 0.6331]], "relaxed_in": "r²SCAN", "starting_structure": "a measured one from the Crystallography Open Database"}, "values": {"band_gap_by_CAM-B3LYP_in_eV": 3.68}, "notes_on_the_results": {"notes": ["Band gap (CAM-B3LYP): 3.68 eV, direct, at X. Both edges belong to the minority spin. r²SCAN's own gap is 0.21 eV, from X to Γ, and its least direct gap within one spin is 0.26 eV.", "Moments in CAM-B3LYP: Mo 0.19 (0.17 before) μB, with a net moment of 1.00 μB per formula unit."]}, "run_times": {"this_calculation": ["CAM-B3LYP single point (13 atoms, 3×3×3 k-mesh, spin-polarised): 75 s on 16 vCPUs (AMD EPYC).", "The DFT code, double-range-separated hybrid single point with band energies (13 atoms, 3×3×3 k-mesh, bands at 7 k-points, spin-polarised): 2.6 min on 16 vCPUs (AMD EPYC).", "Together these used 62 vCPU-minutes."]}}